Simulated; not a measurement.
{"formula": "Fe3Sn2", "space_group": "R-3m", "property": "sound speeds, the Debye temperature, and rough estimates of the thermal conductivity", "method": {"name": "Christoffel's equation for sound, starting from the crystal as relaxed in LAK", "program": "VASP 6.6.1", "in_general": "The elastic constants, from strained cells in the ground state's own method, give the speeds and the Debye temperature. Cahill's model gives the conductivity of a glass, and Slack's formula a rough one for the crystal, with no scattering calculated and the anharmonicity guessed from Poisson's ratio. In our test on 51 measured crystals, with r²SCAN's elastic constants, Slack's was typically off by a factor of 2.6, either way. The ground state's own program gives the stresses. Our own scripts fit the elastic constants to them, and apply the published formulas."}, "values": {"longitudinal_sound_speed_of_a_polycrystal_in_km/s": null, "shear_sound_speed_of_a_polycrystal_in_km/s": null, "Debye_mean_of_the_sound_speeds_in_km/s": null, "highest_sound_speed_in_any_direction_in_km/s": null, "lowest_sound_speed_in_any_direction_in_km/s": null, "acoustic_impedance_of_a_polycrystal_in_MRayl": null, "Debye_temperature_from_the_elastic_constants_in_K": null, "least_lattice_thermal_conductivity_at_300_K_by_Cahill's_model_in_W/(m_K)": null, "lattice_thermal_conductivity_at_300_K_by_Slack's_formula_in_W/(m_K)": null}, "structure": {"cell": {"a": 5.455, "c": 20.884}, "sites": [["Fe", "18h", 0.1601, 0.8399, 0.4461], ["Sn", "6c", 0, 0, 0.1057], ["Sn", "6c", 0, 0, 0.3309]], "relaxed_in": "LAK", "starting_structure": "a calculated one from the Materials Project"}, "notes_on_the_results": {"notes": ["Sound, from the elastic constants by VASP's LAK: not settled, since a strained cell's calculation failed."]}, "run_times": {"this_calculation": ["The learned potential PET-OMat, finite-difference Hessian to precondition DFT's relaxation (10 atoms): 11 s on 4 vCPUs (AMD EPYC).", "VASP, LAK relaxation in a fixed cell for the elastic constants, unfinished (10 atoms, 11×11×11 k-mesh, spin-polarised): 10 h on 32 vCPUs (AMD EPYC).", "Together these used 320 vCPU-hours."]}}